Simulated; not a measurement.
{"formula": "FeCl3", "space_group": "P312", "property": "electric field gradients and quadrupole couplings", "method": {"name": "r²SCAN+U+rVV10 (U = 2.5 eV on Fe)", "program": "dft", "known_error": "In our tests on 74 crystals, none a known magnet or with a U, 83 quadrupole couplings lay typically 10% from the measured ones, but small ones can be far off, and in four salts with nearly degenerate d orbitals Fe's Mössbauer splittings were mostly 1.6 to 3 times too large."}, "notes": ["The gradients are for atoms at rest. Vzz is the tensor's principal value of largest size. A coupling is the size of eQVzz/h, for the isotope's tabulated quadrupole moment Q (Stone, IAEA, INDC(NDS)-0833, 2021). A site's number counts its element's sites in the structure's order.", "The gradients are those of the magnetic state, whose order, uneven filling of the orbitals or slight distortion can give a site a gradient or an asymmetry that the structure's symmetry forbids. Where it makes a site's atoms differ, the largest is given. An NQR line leaves out the hyperfine field of that order, which would split it.", "The remaining notes are on the crystal's structure and ground state.", "In our tests on five chlorides and bromides, the gap in r²SCAN with a U was up to 1.5 eV too narrow.", "r²SCAN+U+rVV10 can choose the wrong magnetic order, or give one to a crystal that really has none."], "values": {"sites": {"Fe1": {"Vzz_1e21_V_per_m2": 0.04, "asymmetry": 0.0}, "Fe2": {"Vzz_1e21_V_per_m2": 0.053, "asymmetry": 0.0}, "Fe3": {"Vzz_1e21_V_per_m2": 0.073, "asymmetry": 0.0}, "Fe4": {"Vzz_1e21_V_per_m2": 0.079, "asymmetry": 0.0}, "Cl1": {"Vzz_1e21_V_per_m2": -10.7, "asymmetry": 0.34, "Vzz_axis": "at 90° to its shortest bond (to Fe)", "isotope": "35Cl", "quadrupole_coupling_size_MHz": 21.1, "highest_NQR_line_MHz": 10.8}, "Cl2": {"Vzz_1e21_V_per_m2": -10.8, "asymmetry": 0.34, "Vzz_axis": "at 90° to its shortest bond (to Fe)", "isotope": "35Cl", "quadrupole_coupling_size_MHz": 21.4, "highest_NQR_line_MHz": 10.9}, "Cl3": {"Vzz_1e21_V_per_m2": -10.7, "asymmetry": 0.34, "Vzz_axis": "at 90° to its shortest bond (to Fe)", "isotope": "35Cl", "quadrupole_coupling_size_MHz": 21.2, "highest_NQR_line_MHz": 10.8}}}, "structure": {"cell": {"a": 6.067, "c": 17.413}, "sites": [["Fe", "1a", 0, 0, 0], ["Fe", "1c", "1/3", "2/3", 0], ["Fe", "2g", 0, 0, 0.3324], ["Fe", "2i", "2/3", "1/3", 0.3326], ["Cl", "6l", 0.0219, 0.3336, 0.0785], ["Cl", "6l", 0.3331, 0.0199, 0.4107], ["Cl", "6l", 0.3337, 0.0225, 0.7462]], "relaxed_in": "r²SCAN+U+rVV10 (U = 2.5 eV on Fe)", "starting_structure": "a calculated one from the Open Quantum Materials Database"}, "ground_state": {"method": "r²SCAN+U+rVV10", "program": "dft", "energy_above_hull_meV_per_atom": 0, "magnetic_order": "antiferromagnetic"}, "notes_on_the_results": {"notes": ["By Löwdin's projections, Cl1's p orbital along the axis of Vzz holds 1.93 electrons, and the two across it 1.78 each on average; Cl2's p orbital along the axis of Vzz holds 1.93 electrons, and the two across it 1.78 each on average; Cl3's p orbital along the axis of Vzz holds 1.93 electrons, and the two across it 1.78 each on average. These counts move charge from anions to cations, so they compare only between sites with like neighbours, and to about 0.03 electron. In our tests an imbalance of under 0.2 electron followed the gradient poorly."]}, "run_times": {"this_property": ["r²SCAN+U+rVV10 single point with electric field gradients (48 atoms, 48 k-points, spin-polarised): 89 s on 16 vCPUs (AMD EPYC).", "r²SCAN+U+rVV10 single point (48 atoms, 48 k-points, spin-polarised): 2.2 min on 16 vCPUs (AMD EPYC).", "Together these used 60 vCPU-minutes."]}}